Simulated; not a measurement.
{"formula": "Rb3Ca2Br7", "space_group": "I4/mmm", "property": "Bader charges", "method": {"name": "r²SCAN+rVV10, with Bader's analysis of the density", "program": "our DFT code", "known_error": "In our tests on over 100 crystals, our DFT code's and VASP's mean charges of an element differed by 0.01 e in the median, and by about 0.3 e at most, in perchlorates, where our DFT code's match a calculation with all the electrons."}, "notes": ["A Bader charge is not an oxidation state: in a salt it's usually smaller, and in an alloy it also counts how the atoms share the space.", "Our own script averages the atoms' charges, and gives any maximum of the density on a bond between two like atoms of a non-metal or metalloid to those atoms.", "The remaining notes are on the crystal's structure and ground state.", "The gap of a halide in r²SCAN+rVV10 is typically 25 to 35% too narrow, by our tests."], "values": {"mean_charges_e": {"Rb": 0.88, "Ca": 1.54, "Br": -0.82}, "mean_basin_volumes_Å3": {"Rb": 31.8, "Ca": 13.0, "Br": 43.8}}, "structure": {"cell": {"a": 5.605, "c": 28.167}, "sites": [["Rb", "2a", 0, 0, 0], ["Rb", "4e", 0, 0, 0.1803], ["Ca", "4e", 0, 0, 0.3985], ["Br", "2b", 0, 0, 0.5], ["Br", "4e", 0, 0, 0.2988], ["Br", "8g", 0, 0.5, 0.0964]], "relaxed_in": "r²SCAN+rVV10", "starting_structure": "a calculated one, made by putting other elements into a structure from the Materials Project or the Crystallography Open Database and relaxing it with the learned potential PET-OMat"}, "ground_state": {"method": "r²SCAN+rVV10", "program": "our DFT code", "energy_above_hull_meV_per_atom": 35, "magnetic_order": "none"}, "notes_on_the_results": {"notes": ["The basins leave out 3% of the cell, where the density is under 0.001 electrons per bohr³."]}, "run_times": {"this_property": ["Our DFT code, r²SCAN+rVV10 single point with Bader charges (12 atoms, 100 k-points): 42 s on 4 vCPUs (Intel Xeon)."]}}